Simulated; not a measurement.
{"property": "adsorption energy", "adsorbate": "SiCl3", "adsorbate_name": "silicon trichloride", "adsorbate_formula": "Cl3Si", "surface": "bare Cu(111)", "series": ["Adsorption of SiClx on bare Cu(111), changing the number of Cl", "Adsorption of SiCl3 on the metals, nitrides and oxides that meet in selective deposition, changing the surface"], "definition": "The energy of the slab with one adsorbate, less those of the relaxed clean slab and the free adsorbate, so that a negative one means binding. It has no zero-point, thermal or spin–orbit term.", "method": "Plane-wave PAW DFT, with a dipole correction and Gaussian smearing of 0.2 eV, extrapolated to none. r²SCAN+rVV10 relaxed the slabs at a cutoff of 570 eV with a shifted 2×2 mesh, and their energies are single points with a shifted 4×4 mesh. rev-vdW-DF2 and vdW-DF2 each relaxed the lowest structure and its references again, with no search of its own (so a looser form may be lower in it) and with the slab scaled to its own lattice, at 510 eV (570 for vdW-DF2). The free adsorbate is in a box, at Γ with 0.01 eV of smearing. The DFT code's cutoffs are the middle of a smooth edge, and its single points have its search for lower electronic states. The slab's runs have no spin, and that with the adsorbate was tested for a magnetic state.", "slab": "The slab was cut from the bulk crystal, with 4 atomic layers. The lowest 2 are held at the bulk's places. Its cell has 64 Cu, and one adsorbate on one side, which is 1.14 per nm².", "search": "The learned potential PET-MAD with D3 and another learned potential proposed poses from 208 starts and 48 further moves. DFT took a few steps in 10 trials, and went on to relax 4. The search was for the whole molecule, and didn't look for its reactions, whose products may lie much lower. Starts were put in contact, so a barrier may lie between the gas and a structure here.", "known_errors": "Against 21 measured energies of atoms, CH₃, CO and NO on late transition metals, most at a higher coverage than ours, r²SCAN+rVV10 failed our check. It missed them by 0.55 eV on average (23% of their mean), always binding too strongly, and changes between like cases by 0.14 eV (38%). The other methods' errors in the energies were 20% in rev-vdW-DF2, 8% in vdW-DF2 and 8% in RPBE. For CO and NO alone r²SCAN+rVV10's error was 51%, and it put CO on another site on 4 of 5 metals where it is measured on top. None of those adsorbates had Cl or Si. Against the RPA on its own structures, on Cu, Ru, Mo and TiN, r²SCAN+rVV10 bound molecules more strongly by 0.42 eV on average (44%, in 38 cases), and atoms and radicals by 0.45 eV (12%, in 17). rev-vdW-DF2 did so by 21% and 13%. In 70 random cases, two searches that were at least as thorough as this one differed by over 0.05 eV in five (by up to 1.2 eV, or about 50%), and in a sixth only one of them found a minimum with the molecule whole. So a lower structure is missed in a few per cent or more. In 25 cases, 1.3 to 2 times the area moved the energy by 0.02 eV on average (1%), and 0.19 at most. On ten metallic faces two more held layers moved CO's and O's energies by 0.06 eV on average (2%), and by 0.13 at most.", "adsorption_energy_eV": {"r²SCAN+rVV10": -2.51, "rev-vdW-DF2": -2.27, "vdW-DF2": -1.79}, "agreement": "The 3 functionals agree on the sign. They span 0.72 eV, or 29% of r²SCAN+rVV10's value.", "in_r²SCAN+rVV10": {"geometry": {"about": "A bond here is a distance within 0.4 Å of the sum of two covalent radii, or 0.3 Å with H.", "binding": "Its Si is bonded to 1 Cu of the surface; 2 of its Cl are each bonded to 1 Cu of the surface.", "bonds_to_the_surface": {"adsorbate Si (which had bonds to 3 Cl) to surface Cu": {"ang": [2.24], "bond_index_ICOBI": [0.42]}, "adsorbate Cl (which had bonds to 1 Si) to surface Cu": {"ang": [2.7, 2.72], "bond_index_ICOBI": [0.07, 0.07]}}, "height_of_its_lowest_Si_over_the_outermost_Cu_ang": 2.13, "its_most_changed_bonds_free_and_adsorbed_ang": {"Si–Cl": [[2.043, 2.125], [2.043, 2.122], [2.043, 2.065]]}, "angles_free_and_adsorbed_deg": {"at its bonded Si": [[109.5, 109.5, 109.6], [100.3, 103.5, 103.6]]}, "largest_move_in_the_slab_but_for_H_ang": {"Cu": 0.06}, "shortest_distance_to_its_periodic_images_ang": 6.81}, "parts_of_the_energy_eV": {"straining_the_slab": 0.03, "straining_the_adsorbate": 0.27, "joining_the_two_in_those_shapes": -2.81}, "rVV10's_term_within_the_whole_eV": -0.46, "bader_charges_e": {"net_on_the_adsorbate's_atoms": -0.23, "at_its_closest_bonds_before_and_after": {"adsorbate Si (which had bonds to 3 Cl)": [2.25, 2.02], "adsorbate Cl (which had bonds to 1 Si)": [-0.75, -0.74], "surface Cu": [-0.03, -0.17]}}, "dipole_of_the_free_adsorbate_debye": 0.52, "work_function_clean_and_covered_eV": [4.93, 5.15], "d_band_centre_of_the_clean_site_from_the_fermi_level_eV": {"Cu": -2.6}, "moments_muB": {"free_adsorbate": 1.0, "clean_slab": 0.0, "slab_with_the_adsorbate": 0.0, "of_which_on_the_adsorbate_by_hirshfeld": 0.0}, "vibrations": {"about": "Harmonic and unscaled. The slab is fixed but for atoms bonded to the adsorbate (unless 6.5 or more times as heavy as their partner), so some modes are partly the slab's. The zero-point change is with all of it fixed. The adsorbed list has only modes with over 12% of their kinetic energy on the adsorbate. Modes against the surface are rough, and those under 100 cm⁻¹ aren't listed.", "free_per_cm": [580, 578, 466, 238, 163, 163], "adsorbed_per_cm": [521, 452, 443, 290, 206, 194, 167, 158], "change_of_zero_point_energy_on_adsorption_eV": 0.01}, "other_relaxed_structures": [{"binding": "Its Si is bonded to 2 Cu of the surface; 1 of its Cl is bonded to 1 Cu of the surface.", "closest_bonds": ["adsorbate Si (which had bonds to 3 Cl) to surface Cu, 2.25 Å", "adsorbate Cl (which had bonds to 1 Si) to surface Cu, 2.68 Å"], "energy_from_the_same_zero_eV": -2.51}, {"binding": "Its Si is bonded to 1 Cu of the surface; 1 of its Cl is bonded to 1 Cu of the surface.", "closest_bonds": ["adsorbate Si (which had bonds to 3 Cl) to surface Cu, 2.22 Å", "adsorbate Cl (which had bonds to 1 Si) to surface Cu, 2.61 Å"], "energy_from_the_same_zero_eV": -2.5}], "structure": {"about": "In Å, from the slab's nearest atom, with z along the outward normal.", "cell_ang": [[10.07, 0.0, 0.0], [-5.035, 8.721, 0.0], [0.0, 0.0, 27.0]], "adsorbate": ["Si -0.04 -0.71 2.12", "Cl -1.66 -1.95 2.71", "Cl 1.60 -1.91 2.73", "Cl -0.07 0.82 3.52"], "nearest_atoms_of_the_slab": ["Cu 0.00 0.00 0.00", "Cu -1.28 -2.20 0.05", "Cu 1.28 -2.21 0.05", "Cu -2.53 0.01 -0.01", "Cu 2.53 0.01 -0.01", "Cu -3.79 -2.19 -0.02", "Cu 3.79 -2.19 -0.02", "Cu -2.53 -4.38 -0.01", "Cu -1.26 2.18 0.00", "Cu 1.26 2.18 0.00", "Cu 2.53 -4.38 -0.01"]}}, "as_the_other_functionals_relaxed_it": {"rev-vdW-DF2": {"lattice_longer_by_percent": 1.3, "binding": "Its Si is bonded to 1 Cu of the surface; 1 of its Cl is bonded to 1 Cu of the surface.", "bond_from_its_Si_to_Cu_ang": 2.26}, "vdW-DF2": {"lattice_longer_by_percent": 5.4, "binding": "Its Si is bonded to 1 Cu of the surface.", "bond_from_its_Si_to_Cu_ang": 2.33}}, "orbital_levels_from_the_vacuum_eV": {"about": "An empty level within 1.2 eV of the vacuum is left out.", "r²SCAN+rVV10": {"free_adsorbate": {"highest_filled": -6.26, "lowest_empty": -3.82}}}, "runs_below": "They are those on the slab with its adsorbate, and any that ran out of memory. The references' had like inputs, and are left out with their warnings. The first steps were stopped after six on purpose, which the DFT code can call a failure.", "run_times": ["relaxations with a learned potential, and not DFT (68 atoms): 17 s on one shared H100.", "search for poses with the learned potential PET-MAD-S 1.6.0 and D3 (68 atoms): 1,104 s on 16 vCPUs (AMD EPYC).", "r²SCAN+rVV10 first steps from several poses in the DFT code, 3 runs (68 atoms): 369 to 816 s each on 8 vCPUs (AMD EPYC, Intel Xeon).", "r²SCAN+rVV10 relaxation, 4 runs (68 atoms): 85 to 489 s each on 8 vCPUs (AMD EPYC, Intel Xeon).", "r²SCAN+rVV10 forces at displaced structures, for vibrations, in the DFT code, 2 runs (68 atoms): 1,887 to 2,973 s each on 8 vCPUs (AMD EPYC).", "r²SCAN+rVV10 single point, 2 runs (68 atoms): 729 to 829 s each on 32 vCPUs (AMD EPYC).", "r²SCAN+rVV10 single point, 2 runs (68 atoms): 414 to 466 s each on 16 vCPUs (AMD EPYC, Intel Xeon).", "rev-vdW-DF2 relaxation (68 atoms): 214 s on 8 vCPUs (AMD EPYC).", "rev-vdW-DF2 single point (68 atoms): 89 s on 16 vCPUs (AMD EPYC).", "vdW-DF2 relaxation (68 atoms): 518 s on 8 vCPUs (AMD EPYC).", "vdW-DF2 single point (68 atoms): 92 s on 16 vCPUs (AMD EPYC)."]}